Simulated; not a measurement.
{"formula": "NiPt5Zn2", "space_group": "Pbam", "property": "orbital make-up of the electronic states", "method": {"name": "r²SCAN, with Löwdin's projections of the states", "program": "our DFT code", "known_error": "In our tests on 61 crystals, our DFT code and VASP agreed within 0.05 eV on a centre and 1 point on a share nine times in ten, but another choice of orbitals often changes a share by 10 to 60% of itself, and typically moves a centre by 0.1 eV, or by 0.3 for an early metal's d and 0.7 for a metal's p."}, "notes": ["Our DFT code projects the states on free atoms' orbitals, made orthogonal by Löwdin's method, and our own script averages over energy, so counts and shares are approximate.", "A shell's centre is the mean energy of the middle 80% of its filled states, over all its element's atoms, and its marks are the means around their 10% and 90% points. Its count includes its share of the bonds, so a formally empty shell has one too.", "In our tests against measurement (in arXiv:1505.05245 and arXiv:2007.11150), r²SCAN put the d states of Zn and Cd 1.6 to 3.2 eV too high.", "Energies are from the Fermi level, and states are counted down to −12 eV, or −17 for Zn 3d. A shell may have gaps between its marks, so its centre is a mean and needn't be a level. Weight in a distant band can pull a mark far out, and the centre too.", "Densities of states are of both spins, and are converged to about 5%, except beside narrow peaks and in dips. Those at the Fermi level are averaged over about 0.1 eV, so beside a steep edge they take in its tail.", "The rest of the states lies in shells that aren't named, such as most elements' outer s, or in no orbital, as between the atoms. Most metals' empty p shells aren't projected on, so their neighbours' counts and shares take in part of that weight.", "These states are calculated without spin–orbit coupling, which would split Pt 5d.", "The remaining notes are on the crystal's structure and ground state.", "r²SCAN can give a metal moments that are too large, or that the real one lacks, and can choose the wrong order."], "values": {"filled_shells": {"Ni 3d": {"electrons_per_atom": 8.7, "centre_eV": -1.94, "lower_mark_eV": -4.1, "upper_mark_eV": -0.6}, "Pt 5d": {"electrons_per_atom": 9.1, "centre_eV": -3.29, "lower_mark_eV": -5.9, "upper_mark_eV": -1.0}, "Zn 3d": {"electrons_per_atom": 10.0, "centre_eV": -7.15, "lower_mark_eV": -7.5, "upper_mark_eV": -5.9}}, "states_at_the_fermi_level_per_eV_per_atom": 0.71, "mean_states_per_eV_per_atom_in_ranges_from_the_fermi_level": {"−1.5 to 0 eV": 1.14, "−0.3 to 0 eV": 0.75, "0 to 0.3 eV": 0.63, "0 to 1.5 eV": 0.36}, "shares_at_the_fermi_level_percent": {"Pt 5d": 56, "Ni 3d": 18, "Zn 3d": 1, "the rest": 26}, "states_at_the_fermi_level_per_eV_per_atom_of_its_element": {"Ni 3d": 1.0, "Pt 5d": 0.63, "Zn 3d": 0.022}}, "structure": {"cell": {"a": 5.413, "b": 10.799, "c": 3.9}, "sites": [["Ni", "2a", 0, 0, 0], ["Pt", "2c", 0, 0.5, 0], ["Pt", "4g", 0.0307, 0.2426, 0], ["Pt", "4h", 0.2242, 0.884, 0.5], ["Zn", "4h", 0.227, 0.628, 0.5]], "relaxed_in": "r²SCAN", "starting_structure": "a calculated one from the Alexandria database"}, "ground_state": {"method": "r²SCAN", "program": "our DFT code", "energy_above_hull_meV_per_atom": 21, "magnetic_order": "antiferromagnetic"}, "notes_on_the_results": {"notes": ["Within 1.5 eV of the Fermi level the density of states, per eV and atom and averaged over about 0.1 eV, is highest (1.78) at the lower end of that range. Within 1.5 eV of the Fermi level it is lowest (0.098) at +1.45 eV."]}, "run_times": {"this_property": ["Our DFT code, r²SCAN single point with density of states (32 atoms, 189 k-points, 612-point k-mesh for the density of states, spin-polarised): 9.6 min on 16 vCPUs (AMD EPYC)."]}}